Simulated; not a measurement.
{"formula": "GdC2", "space_group": "I4/mmm", "property": "Bader charges", "method": {"name": "r²SCAN, with Bader's analysis of the density", "program": "our DFT code", "known_error": "In our tests on over 100 crystals, our DFT code's and VASP's mean charges of an element differed by 0.01 e in the median, and by about 0.3 e at most, in perchlorates, where our DFT code's match a calculation with all the electrons."}, "notes": ["A Bader charge is not an oxidation state: in a salt it's usually smaller, and in an alloy it also counts how the atoms share the space.", "Our own script averages the atoms' charges, and gives any maximum of the density on a bond between two like atoms of a non-metal or metalloid to those atoms.", "Electrons between the atoms, as in an electride, count as an atom's unless the density has a maximum there.", "The remaining notes are on the crystal's structure and ground state.", "A real form can lie above another if it is made at high pressure or temperature. DFT can also misrank two forms, as r²SCAN puts rutile above anatase, and hcp Co above bcc.", "r²SCAN can choose the wrong magnetic order in a metal."], "caution": "The crystal's structure or ground state is in some doubt; see the notes after the results.", "values": {"mean_charges_e": {"Gd": 1.87, "C": -0.93}, "mean_basin_volumes_Å3": {"Gd": 15.8, "C": 13.8}}, "structure": {"cell": {"a": 3.723, "c": 6.266}, "sites": [["Gd", "2a", 0, 0, 0], ["C", "4e", 0, 0, 0.397]], "relaxed_in": "r²SCAN", "starting_structure": "a calculated one from the Materials Project"}, "ground_state": {"method": "r²SCAN", "program": "our DFT code", "energy_above_hull_meV_per_atom": 31, "magnetic_order": "antiferromagnetic"}, "notes_on_the_results": {"notes": ["The remaining notes are on the crystal's structure and ground state.", "The crystal lies 31 meV per atom above another structure of this formula, one from our own calculations in space group Immm."]}, "run_times": {"this_property": ["Our DFT code, r²SCAN single point with Bader charges (6 atoms, 2,744 k-points, spin-polarised): 16 s on 16 vCPUs (AMD EPYC)."]}}